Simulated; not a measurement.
{"formula": "Sc2RuAl", "space_group": "Fm-3m", "property": "orbital make-up of the electronic states", "method": {"name": "r²SCAN, with Löwdin's projections of the states", "program": "our DFT code", "known_error": "In our tests on 61 crystals, our DFT code and VASP agreed within 0.05 eV on a centre and 1 point on a share nine times in ten, but another choice of orbitals often changes a share by 10 to 60% of itself, and typically moves a centre by 0.1 eV, or by 0.3 for an early metal's d and 0.7 for a metal's p."}, "notes": ["Our DFT code projects the states on free atoms' orbitals, made orthogonal by Löwdin's method, and our own script averages over energy, so counts and shares are approximate.", "A shell's centre is the mean energy of the middle 80% of its filled states, over all its element's atoms, and its marks are the means around their 10% and 90% points. Its count includes its share of the bonds, so a formally empty shell has one too.", "Energies are from the Fermi level, and states are counted down to −12 eV, or −17 for Sc 3d and Al 3p. A shell may have gaps between its marks, so its centre is a mean and needn't be a level. Weight in a distant band can pull a mark far out, and the centre too.", "Densities of states are of both spins, and are converged to about 5%, except beside narrow peaks and in dips. Those at the Fermi level are averaged over about 0.1 eV, so beside a steep edge they take in its tail.", "The rest of the states lies in shells that aren't named, such as most elements' outer s, or in no orbital, as between the atoms. Most metals' empty p shells aren't projected on, so their neighbours' counts and shares take in part of that weight.", "The d shell of Sc is wide enough to take in part of the neighbours' states, so its weight in the filled states and at the Fermi level can be too high."], "values": {"filled_shells": {"Sc 3d": {"electrons_per_atom": 1.9, "centre_eV": -1.91, "lower_mark_eV": -4.1, "upper_mark_eV": -0.4}, "Ru 4d": {"electrons_per_atom": 7.4, "centre_eV": -2.07, "lower_mark_eV": -3.1, "upper_mark_eV": -1.2}, "Al 3p": {"electrons_per_atom": 2.6, "centre_eV": -2.32, "lower_mark_eV": -3.9, "upper_mark_eV": -0.6}}, "states_at_the_fermi_level_per_eV_per_atom": 0.54, "mean_states_per_eV_per_atom_in_ranges_from_the_fermi_level": {"−1.5 to 0 eV": 0.59, "−0.3 to 0 eV": 0.55, "0 to 0.3 eV": 0.5, "0 to 1.5 eV": 0.66}, "shares_at_the_fermi_level_percent": {"Sc 3d": 45, "Ru 4d": 24, "Al 3p": 15, "the rest": 16}, "states_at_the_fermi_level_per_eV_per_atom_of_its_element": {"Sc 3d": 0.48, "Ru 4d": 0.52, "Al 3p": 0.32}}, "structure": {"cell": {"a": 6.567}, "sites": [["Sc", "8c", 0.25, 0.25, 0.25], ["Ru", "4a", 0, 0, 0], ["Al", "4b", 0.5, 0.5, 0.5]], "relaxed_in": "r²SCAN", "starting_structure": "a calculated one from the Open Quantum Materials Database"}, "ground_state": {"method": "r²SCAN", "program": "our DFT code", "energy_above_hull_meV_per_atom": 64, "magnetic_order": "none"}, "notes_on_the_results": {"notes": ["Within 1.5 eV of the Fermi level the density of states, per eV and atom and averaged over about 0.1 eV, is highest (1.71) at the upper end of that range. Within 1.5 eV of the Fermi level it is lowest (0.16) at +0.65 eV.", "The remaining notes are on the crystal's structure and ground state.", "The crystal lies 64 meV per atom above another structure of this formula, one built by analogy with a form of Sc₂RuIn, in space group P4/mmm."]}, "run_times": {"this_property": ["Our DFT code, r²SCAN single point with density of states (4 atoms, 9×9×9 k-mesh, 17×17×17 k-mesh for the density of states): 12 s on 4 vCPUs (Intel Xeon)."]}}